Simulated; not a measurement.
{"formula": "EuRu2As2", "space_group": "I4/mmm", "property": "band gap", "method": {"name": "HSE06, without phonons or spin–orbit coupling", "program": "dft", "known_error": "In our tests HSE06 closed several narrow gaps, of up to 0.3 eV, and an optical one of 0.75 eV. A zero can also be false where the real crystal has a lower symmetry."}, "notes": ["The run keeps the crystal's symmetry, so it could miss a gap that needs orbitals or charges to order.", "The remaining notes are on the crystal's structure and ground state.", "r²SCAN puts Eu's filled 4f levels too high, which narrows the gap of a compound of divalent Eu or closes it, and its volume can be 5% too small.", "r²SCAN can choose the wrong magnetic order in a metal."], "structure": {"cell": {"a": 4.172, "c": 10.804}, "sites": [["Eu", "2a", 0, 0, 0], ["Ru", "4d", 0, 0.5, 0.25], ["As", "4e", 0, 0, 0.3627]], "relaxed_in": "r²SCAN", "starting_structure": "a calculated one from the Materials Project"}, "values": {"band_gap_eV": 0.0}, "ground_state": {"method": "r²SCAN", "program": "dft", "energy_above_hull_meV_per_atom": 0, "band_gap_eV": 0.0, "magnetic_order": "ferromagnetic"}, "notes_on_the_results": {"notes": ["Neither spin has a gap at the Fermi level in HSE06."]}, "run_times": {"this_property": ["HSE06 single point with band energies, 2 runs (5 atoms, 147 k-points, bands at 8 k-points, spin-polarised): 2.0 to 3.4 min each on 16 vCPUs.", "PBEsol+U single point, 2 runs (5 atoms, 32 k-points, spin-polarised): 5 s each on 4 vCPUs (AMD EPYC).", "PBEsol+U search for the lowest filling of the orbitals (5 atoms, 32 k-points, spin-polarised, light settings): 5 s on 4 vCPUs (AMD EPYC).", "Together these used 88 vCPU-minutes."]}}